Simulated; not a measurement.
{"formula": "Mg2ZnGa3", "space_group": "Cm", "property": "electric field gradients and quadrupole couplings", "method": {"name": "r²SCAN", "program": "dft", "known_error": "In our tests on 74 crystals, 83 quadrupole couplings of various elements lay typically 10% from the measured ones, and within 25% four times in five, though small ones can be far off."}, "notes": ["The gradients are for atoms at rest. Vzz is the tensor's principal value of largest size. A coupling is the size of eQVzz/h, for the isotope's tabulated quadrupole moment Q (Stone, IAEA, INDC(NDS)-0833, 2021). A site's number counts its element's sites in the structure's order."], "caution": "Some of these results are doubtful; see the notes after them.", "structure": {"cell": {"a": 11.472, "b": 4.071, "c": 7.052, "beta": 138.53}, "sites": [["Mg", "2a", 0, 0, 0], ["Mg", "2a", 0.1336, 0, 0.6101], ["Zn", "2a", 0.4035, 0, 0.5486], ["Ga", "2a", 0.4141, 0, 0.1894], ["Ga", "2a", 0.7271, 0, 0.0587], ["Ga", "2a", 0.7188, 0, 0.4226]], "relaxed_in": "r²SCAN", "starting_structure": "a guess, made by putting other elements into another crystal's structure, and relaxing or resizing it with learned potentials"}, "values": {"sites": {"Mg1": {"Vzz_1e21_V_per_m2": -1.29, "asymmetry": 0.72, "isotope": "25Mg", "quadrupole_coupling_size_MHz": 6.22, "highest_NQR_line_MHz": 1.72}, "Mg2": {"Vzz_1e21_V_per_m2": -1.03, "asymmetry": 0.82, "isotope": "25Mg", "quadrupole_coupling_size_MHz": 4.96, "highest_NQR_line_MHz": 1.35}, "Zn": {"Vzz_1e21_V_per_m2": -2.22, "asymmetry": 0.31, "isotope": "67Zn", "quadrupole_coupling_size_MHz": 6.55, "highest_NQR_line_MHz": 1.93}, "Ga1": {"Vzz_1e21_V_per_m2": 0.83, "asymmetry": 0.32, "Vzz_axis": "along b", "isotope": "69Ga", "quadrupole_coupling_size_MHz": 3.42, "highest_NQR_line_MHz": 1.74}, "Ga2": {"Vzz_1e21_V_per_m2": -3.06, "asymmetry": 0.18, "Vzz_axis": "at 53° to its shortest bond (to Ga)", "isotope": "69Ga", "quadrupole_coupling_size_MHz": 12.7, "highest_NQR_line_MHz": 6.37}, "Ga3": {"Vzz_1e21_V_per_m2": -0.87, "asymmetry": 0.28, "Vzz_axis": "at 23° to its shortest bond (to Ga)", "isotope": "69Ga", "quadrupole_coupling_size_MHz": 3.58, "highest_NQR_line_MHz": 1.81}}}, "ground_state": {"method": "r²SCAN", "program": "dft", "energy_above_hull_meV_per_atom": 32, "magnetic_order": "none"}, "notes_on_the_results": {"notes": ["At Ga1, a coarser mesh of k-points changes the gradient by 10%.", "At Ga3, a coarser mesh of k-points changes the gradient by 16%.", "By Löwdin's projections, Ga1's p orbital along the axis of Vzz holds 0.95 electrons, and the two across it 1.04 each on average; Ga2's p orbital along the axis of Vzz holds 0.99 electrons, and the two across it 0.85 each on average; Ga3's p orbital along the axis of Vzz holds 1.07 electrons, and the two across it 1.09 each on average. These counts move charge from anions to cations, so they compare only between sites with like neighbours, and to about 0.03 electron. In our tests an imbalance of under 0.2 electron followed the gradient poorly.", "At Mg1, Mg2 and Zn, a coarser mesh of k-points may change the gradient by up to a quarter, or by 0.04 × 10²¹ V/m² where it is small.", "Where the asymmetry is near 1, Vzz's sign and axis say little.", "The remaining notes are on the crystal's structure and ground state.", "The crystal's relaxation moved far from the starting structure."]}, "run_times": {"this_property": ["r²SCAN single point with electric field gradients, 2 runs (6 atoms): 26 s (1,792 k-points) and 43 s (3,600 k-points) on 16 vCPUs (AMD EPYC).", "r²SCAN single point (6 atoms, 864 k-points): 46 s on 4 vCPUs (AMD EPYC).", "Together these used 21 vCPU-minutes."]}}